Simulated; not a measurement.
{"formula": "Mg2Co2Al", "space_group": "Immm", "property": "altermagnetism and spin splitting", "method": {"name": "r²SCAN", "program": "dft", "known_error": "Its classing of a given order agreed with a second analysis for all 137 antiferromagnets in our tests, so it is as sure as the calculated order and structure."}, "notes": ["The remaining notes are on the crystal's structure and ground state.", "r²SCAN puts the magnetic metals Cr, Fe and Co too low in energy beside many of their compounds, so one that has been made can seem unstable, most of all where that element is among its competing phases.", "r²SCAN can give a metal moments that are too large, or that the real one lacks, and can choose the wrong order."], "caution": "The crystal's structure or ground state is in some doubt; see the notes after the results.", "structure": {"cell": {"a": 4.064, "b": 4.926, "c": 7.709}, "sites": [["Mg", "4i", 0, 0, 0.3055], ["Co", "4g", 0, 0.2601, 0], ["Al", "2b", 0, 0.5, 0.5]], "relaxed_in": "r²SCAN", "starting_structure": "a guess, made by putting other elements into a known structure and scaling its cell"}, "values": {"is_altermagnet": false, "largest_spin_moment_within_a_sphere_μB": 1.33}, "ground_state": {"method": "r²SCAN", "program": "dft", "energy_above_hull_meV_per_atom": 235, "magnetic_order": "antiferromagnetic"}, "notes_on_the_results": {"notes": ["In the calculated order, spins are parallel out to 4.06 Å, and opposed in all of the Co–Co pairs at 4.36 Å and in none at 4.70 Å. The real crystal's pattern can be another.", "It isn't an altermagnet, since a translation takes one spin's atoms to the other's, which makes the two spins' bands the same at every k-point. None of the orders that were searched is one.", "The remaining notes are on the crystal's structure and ground state.", "The crystal's relaxation moved far from the starting structure.", "Against the structure on which the magnetic orders were first compared, the lowest one's relaxation strains the crystal by up to 3.5% and shifts atoms by up to 0.05 Å."]}}